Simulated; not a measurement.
{"formula": "SrCuF6", "space_group": "P-1", "property": "infrared spectrum", "method": {"name": "r²SCAN, from the harmonic vibrations at Γ and the Born charges, with those charges from Berry phases, and with the electronic permittivity in HSE06", "program": "dft", "known_error": "In our tests of r²SCAN on 200 measured infrared and Raman lines of 41 crystals, half of the frequencies were within 1.6% and nine in ten within 7%, soft ones worst, but no intensity was compared with a measurement; none of those tests was on a magnet."}, "notes": ["In our tests HSE06's electronic permittivity was 5% below the measured one in MnO, and 7 to 25% below PBEsol+U's in four oxides.", "By symmetry, the optical modes are 9Ag, seen in Raman spectra alone; and 12Au, seen in infrared spectra alone.", "Only a few kinds of bond are examined in naming a mode's motion, so it may also stretch others.", "The lines are at their harmonic, transverse frequencies. Stability away from Γ wasn't calculated. Intensities are areas, averaged over directions and for a mole of the formula as it's written. A relative one has the largest as 100, and is null where symmetry forbids the line. Only the main shares of the kinetic energy are given.", "The remaining notes are on the crystal's structure and ground state.", "r²SCAN can choose the wrong magnetic order, or give one to a crystal that really has none."], "caution": "The crystal's structure or ground state is in some doubt; see the notes after the results.", "values": {"infrared_active_lines": 12, "strongest_line_cm-1": 460, "its_intensity_km_per_mol": 383, "total_intensity_km_per_mol": 1441, "highest_polar_longitudinal_frequency_cm-1": 656, "lines": [{"frequency_cm-1": 82, "symmetry": "Ag", "relative_intensity": null, "raman_active": true, "kinetic_energy": "F 100%", "motion": "turns CuF₆ groups"}, {"frequency_cm-1": 89, "symmetry": "Au", "relative_intensity": 30, "raman_active": false, "kinetic_energy": "Sr 66%, F 21%"}, {"frequency_cm-1": 108, "symmetry": "Au", "relative_intensity": 30, "raman_active": false, "kinetic_energy": "Sr 65%, F 22%"}, {"frequency_cm-1": 143, "symmetry": "Ag", "relative_intensity": null, "raman_active": true, "kinetic_energy": "F 100%", "motion": "turns CuF₆ groups"}, {"frequency_cm-1": 154, "symmetry": "Au", "relative_intensity": 49, "raman_active": false, "kinetic_energy": "Sr 66%, F 24%"}, {"frequency_cm-1": 172, "symmetry": "Ag", "relative_intensity": null, "raman_active": true, "kinetic_energy": "F 100%", "motion": "turns CuF₆ groups"}, {"frequency_cm-1": 222, "symmetry": "Au", "relative_intensity": 6, "raman_active": false, "kinetic_energy": "F 97%", "motion": "bends CuF₆ groups"}, {"frequency_cm-1": 243, "symmetry": "Au", "relative_intensity": 10, "raman_active": false, "kinetic_energy": "F 94%", "motion": "bends CuF₆ groups"}, {"frequency_cm-1": 256, "symmetry": "Au", "relative_intensity": 1, "raman_active": false, "kinetic_energy": "F 97%", "motion": "bends CuF₆ groups"}, {"frequency_cm-1": 278, "symmetry": "Ag", "relative_intensity": null, "raman_active": true, "kinetic_energy": "F 100%", "motion": "bends CuF₆ groups"}, {"frequency_cm-1": 284, "symmetry": "Ag", "relative_intensity": null, "raman_active": true, "kinetic_energy": "F 100%", "motion": "bends CuF₆ groups"}, {"frequency_cm-1": 296, "symmetry": "Au", "relative_intensity": 3, "raman_active": false, "kinetic_energy": "F 79%, Cu 21%", "motion": "bends CuF₆ groups"}, {"frequency_cm-1": 296, "symmetry": "Ag", "relative_intensity": null, "raman_active": true, "kinetic_energy": "F 100%", "motion": "bends CuF₆ groups"}, {"frequency_cm-1": 302, "symmetry": "Au", "relative_intensity": 0, "raman_active": false, "kinetic_energy": "F 79%, Cu 21%", "motion": "bends CuF₆ groups"}, {"frequency_cm-1": 342, "symmetry": "Ag", "relative_intensity": null, "raman_active": true, "kinetic_energy": "F 100%", "motion": "stretches Cu–F antisymmetrically"}, {"frequency_cm-1": 347, "symmetry": "Au", "relative_intensity": 3, "raman_active": false, "kinetic_energy": "F 75%, Cu 25%", "motion": "bends CuF₆ groups"}, {"frequency_cm-1": 400, "symmetry": "Ag", "relative_intensity": null, "raman_active": true, "kinetic_energy": "F 100%", "motion": "stretches Cu–F antisymmetrically"}, {"frequency_cm-1": 460, "symmetry": "Au", "relative_intensity": 100, "raman_active": false, "kinetic_energy": "F 63%, Cu 37%", "motion": "stretches Cu–F antisymmetrically"}, {"frequency_cm-1": 543, "symmetry": "Ag", "relative_intensity": null, "raman_active": true, "kinetic_energy": "F 100%", "motion": "stretches Cu–F symmetrically"}, {"frequency_cm-1": 616, "symmetry": "Au", "relative_intensity": 75, "raman_active": false, "kinetic_energy": "F 59%, Cu 41%", "motion": "stretches Cu–F antisymmetrically"}, {"frequency_cm-1": 619, "symmetry": "Au", "relative_intensity": 69, "raman_active": false, "kinetic_energy": "F 60%, Cu 40%", "motion": "stretches Cu–F antisymmetrically"}]}, "structure": {"cell": {"a": 4.485, "b": 4.69, "c": 5.968, "alpha": 103.17, "beta": 127.47, "gamma": 81.5}, "sites": [["Sr", "1a", 0, 0, 0], ["Cu", "1g", 0, 0.5, 0.5], ["F", "2i", 0.0857, 0.5636, 0.2605], ["F", "2i", 0.2939, 0.1839, 0.5568], ["F", "2i", 0.3961, 0.7477, 0.8227]], "relaxed_in": "r²SCAN", "starting_structure": "a calculated one from the Alexandria database"}, "ground_state": {"method": "r²SCAN", "program": "dft", "energy_above_hull_meV_per_atom": 0, "magnetic_order": "antiferromagnetic"}, "notes_on_the_results": {"notes": ["The Born charges, as means over directions and each element's atoms, are 2.85 for Sr, 2.15 for Cu and −0.83 for F. A line's dipole needn't follow from the mean Born charges, since their principal values run from −1.83 to −0.17 for F.", "The remaining notes are on the crystal's structure and ground state.", "The crystal's relaxation moved far from the starting structure.", "Without a U, the gap in r²SCAN of a compound with moments on an open d shell can be several times too narrow."]}, "run_times": {"this_property": ["r²SCAN finite-difference Γ-point phonons with their ground state (16 atoms, 224 k-points, spin-polarised): 20 min on 16 vCPUs (Intel Xeon).", "r²SCAN single point with Berry-phase polarisation, 25 runs (16 atoms, 336 k-points, spin-polarised): 26 to 91 s each on 16 vCPUs, summing to 24 min.", "HSE06 single point (16 atoms, 48 k-points, spin-polarised): 73 s on 16 vCPUs (Intel Xeon).", "HSE06 DFPT permittivity and Born charges with their ground state (16 atoms, 48 k-points, further k-points of its own for the field's response, spin-polarised): 6.6 min on 32 vCPUs (AMD EPYC).", "Together these used 16 vCPU-hours."]}}